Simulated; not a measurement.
{"material": "amorphous AlScO₃ on GaAs", "family": "amorphous insulators on silicon, germanium and other cubic channels", "design": {"channel": "GaAs", "host": "Al", "guest": "Sc", "share": 0.5, "nitrogen": 0}, "what": "one periodic stack of amorphous AlScO₃ and GaAs(001), with two interfaces", "formula": "Al29Ga48Sc29As40O99", "method": "A stack is periodic, with two abrupt interfaces on GaAs(001), and has no native oxide, interlayer, hydrogen or fixed charge. Both of the channel's faces end in Ga. The insulator has just enough extra anions to take the electrons of the faces' cut bonds. The insulator was melted and quenched between the faces by the learned potential PET-MAD, with every mass set to 25 u, under restraints that keep the channel whole, its back bonds free of anions, the anions apart and the film unpolarised. Then r²SCAN relaxed it for up to about eight steps at one k-point, with the channel's inner planes held, and lined up the two sides by the potentials at their atoms. The insulator's edges are medians over 6 cells of the glass alone, which PET-MAD quenched and r²SCAN relaxed. They are from PBE0 with 1/ε∞ of exact exchange, in one snapshot of PET-MAD's zero-point and 300 K vibrations. The channel's edges are HSE06's at r²SCAN's lattice, with the valence edge raised as spin–orbit coupling raises r²SCAN's. The code is our DFT code, but for the channel's lattice and spin–orbit shift and the glass's ε∞, which are VASP's.", "check_against_measurements": {"summary": "This method failed its check, against internal photoemission from one group on 12 channels and photoemission from seven groups on silicon. Between channels, a change in the insulator's conduction edge over the channel's valence edge was 0.68 eV off (root mean square), where 0.5 was allowed and predicting no change gives 0.70. A change of insulator was 0.69 eV off for electrons, against 0.64, and 0.87 for holes, against 0.92. Without silica, both were about twice as far off as predicting no change. Against internal photoemission, the conduction edges of insulators other than silica lay 0.5 eV too low on silicon, on average, and 0.5 eV too high on germanium. Barriers for holes were 0.7 eV too high on average, and Al₂O₃'s and HfO₂'s on silicon 0.9 to 2.3 eV too high. Nine of the alloy channels weren't compared, SiGe among them. The channel's gap, which the barrier for electrons subtracts, is unchecked, as are the density, the permittivity and the bonds.", "properties": {}}, "caveats": ["The potential feels no long-range field, and it sets where the ions near the interface end up, and so the interface's dipole. Melting eight pairs again in r²SCAN moved their mean barriers by up to 0.7 eV, and the standard errors leave that out.", "A stack has a gap if r²SCAN gives it over 0.3 eV at its one k-point. The others are averaged in, and the mean is unsound if they are the majority.", "By our own rule, a cell is partly crystallised if its cations' strongest Bragg peak is over half a perfect crystal's. Glassy ones have 0.15 to 0.4 of it, and some lie between.", "The hybrid's gaps of these glasses can miss those of real films by about 2 eV either way. Silica's is 9.9 eV against a measured 8.9 (Afanas'ev and Stesmans, 2000)."], "against_photoemission": "This very pair wasn't compared. In the check's Al₂O₃ on GaAs, the insulator's conduction edge over the channel's valence edge is 0.12 eV below one group's measured value, and the barrier for holes is 1.19 eV above what follows from that group's gap of the insulator. In the check's AlLaO₃ on GaAs, the insulator's conduction edge over the channel's valence edge is 0.48 eV above one group's measured value, and the barrier for holes is 0.13 eV below what follows from that group's gap of the insulator. This design may miss by another amount.", "this_stack": {"electron_barrier_ev": 2.276, "hole_barrier_ev": 3.021, "r2scan_gap_at_one_k_point_ev": 1.822}, "mean_of_all_stacks": {"electron_barrier_ev": 2.325, "hole_barrier_ev": 2.975, "percent_with_a_gap": 100.0}, "partly_crystallised": false, "strongest_bragg_peak_of_the_cations": 0.237, "mean_atom_of_the_channel_faces": {"bonds_to_insulator_anions": 2.0, "bonds_to_insulator_cations": 0.25, "bonds_along_the_face": 0.0, "share_with_under_four_bonds": 0.062}, "largest_force_left_ev_angstrom": 0.107, "quench_ps": 14.4, "structure_from_learned_potential": {"lattice_angstrom": [[11.336, 0.0, 0.0], [0.0, 11.336, 0.0], [0.0, 0.0, 31.469]], "sites_fractional": [["Ga", 0.9759, 0.9883, 0.4451], ["Ga", 0.2946, 0.2569, 0.4567], ["Ga", 0.9856, 0.4794, 0.456], ["Ga", 0.2466, 0.8238, 0.4584], ["Ga", 0.4946, 0.9838, 0.4523], ["Ga", 0.7781, 0.2666, 0.4557], ["Ga", 0.49, 0.4848, 0.4427], ["Ga", 0.7825, 0.754, 0.4415], ["As", 0.1342, 0.3669, 0.4143], ["As", 0.3897, 0.1261, 0.4049], ["As", 0.1213, 0.8856, 0.4014], ["As", 0.3594, 0.6333, 0.4124], ["As", 0.6314, 0.3657, 0.4051], ["As", 0.8699, 0.1325, 0.4036], ["As", 0.6288, 0.8695, 0.4065], ["As", 0.8928, 0.614, 0.4021], ["Ga", 0.0064, 0.2519, 0.362], ["Ga", 0.2559, 0.008, 0.3597], ["Ga", 0.0044, 0.7501, 0.3581], ["Ga", 0.2494, 0.5018, 0.3643], ["Ga", 0.5049, 0.2505, 0.3588], ["Ga", 0.7462, 0.001, 0.3605], ["Ga", 0.4938, 0.7446, 0.3632], ["Ga", 0.7505, 0.4978, 0.36], ["As", 0.125, 0.125, 0.3152], ["As", 0.375, 0.375, 0.3152], ["As", 0.125, 0.625, 0.3152], ["As", 0.375, 0.875, 0.3152], ["As", 0.625, 0.125, 0.3152], ["As", 0.875, 0.375, 0.3152], ["As", 0.625, 0.625, 0.3152], ["As", 0.875, 0.875, 0.3152], ["Ga", 0.0, 0.0, 0.2702], ["Ga", 0.25, 0.25, 0.2702], ["Ga", 0.0, 0.5, 0.2702], ["Ga", 0.25, 0.75, 0.2702], ["Ga", 0.5, 0.0, 0.2702], ["Ga", 0.75, 0.25, 0.2702], ["Ga", 0.5, 0.5, 0.2702], ["Ga", 0.75, 0.75, 0.2702], ["As", 0.125, 0.375, 0.2251], ["As", 0.375, 0.125, 0.2251], ["As", 0.125, 0.875, 0.2251], ["As", 0.375, 0.625, 0.2251], ["As", 0.625, 0.375, 0.2251], ["As", 0.875, 0.125, 0.2251], ["As", 0.625, 0.875, 0.2251], ["As", 0.875, 0.625, 0.2251], ["Ga", 0.0, 0.25, 0.1801], ["Ga", 0.25, 0.0, 0.1801], ["Ga", 0.0, 0.75, 0.1801], ["Ga", 0.25, 0.5, 0.1801], ["Ga", 0.5, 0.25, 0.1801], ["Ga", 0.75, 0.0, 0.1801], ["Ga", 0.5, 0.75, 0.1801], ["Ga", 0.75, 0.5, 0.1801], ["As", 0.125, 0.125, 0.1351], ["As", 0.375, 0.375, 0.1351], ["As", 0.125, 0.625, 0.1351], ["As", 0.375, 0.875, 0.1351], ["As", 0.625, 0.125, 0.1351], ["As", 0.875, 0.375, 0.1351], ["As", 0.625, 0.625, 0.1351], ["As", 0.875, 0.875, 0.1351], ["Ga", 0.0032, 0.9991, 0.0913], ["Ga", 0.2427, 0.2567, 0.0907], ["Ga", 0.9998, 0.499, 0.087], ["Ga", 0.2509, 0.751, 0.0905], ["Ga", 0.5001, 0.0006, 0.0896], ["Ga", 0.7522, 0.2531, 0.0893], ["Ga", 0.502, 0.5036, 0.089], ["Ga", 0.7483, 0.7547, 0.0888], ["As", 0.1266, 0.3757, 0.0391], ["As", 0.3649, 0.1265, 0.0483], ["As", 0.1303, 0.8784, 0.0471], ["As", 0.3847, 0.6395, 0.044], ["As", 0.6388, 0.3884, 0.0422], ["As", 0.8882, 0.1324, 0.0472], ["As", 0.6375, 0.8932, 0.0418], ["As", 0.8744, 0.6328, 0.0412], ["Ga", 0.0362, 0.2073, 0.9961], ["Ga", 0.2399, 0.0117, 0.9983], ["Ga", 0.9765, 0.791, 0.0025], ["Ga", 0.2675, 0.507, 0.0007], ["Ga", 0.4768, 0.2784, 0.0138], ["Ga", 0.7832, 0.0133, 0.9964], ["Ga", 0.5328, 0.7492, 0.9995], ["Ga", 0.7445, 0.5338, 0.9903], ["O", 0.4736, 0.8074, 0.703], ["O", 0.4083, 0.1986, 0.5727], ["Al", 0.394, 0.0957, 0.5314], ["O", 0.835, 0.1884, 0.8739], ["O", 0.7205, 0.1312, 0.9596], ["Al", 0.8061, 0.4298, 0.8011], ["Sc", 0.7617, 0.2814, 0.5822], ["Al", 0.2595, 0.8635, 0.8455], ["O", 0.0761, 0.1308, 0.864], ["O", 0.9209, 0.9461, 0.8804], ["Sc", 0.3595, 0.3502, 0.8317], ["Al", 0.3157, 0.4852, 0.7279], ["Al", 0.0656, 0.4479, 0.8301], ["Al", 0.164, 0.022, 0.5196], ["Al", 0.6821, 0.041, 0.5333], ["O", 0.174, 0.5464, 0.7173], ["O", 0.3465, 0.4954, 0.7856], ["Sc", 0.5611, 0.4548, 0.7633], ["O", 0.8262, 0.0004, 0.6377], ["O", 0.1328, 0.3553, 0.5711], ["Al", 0.5222, 0.6614, 0.6865], ["O", 0.6303, 0.3874, 0.5549], ["Sc", 0.1075, 0.6628, 0.9042], ["O", 0.1495, 0.8256, 0.8818], ["Sc", 0.0489, 0.9298, 0.9262], ["O", 0.1752, 0.341, 0.8393], ["Sc", 0.7412, 0.5296, 0.5211], ["Al", 0.8067, 0.885, 0.6744], ["O", 0.3319, 0.9988, 0.6371], ["O", 0.9122, 0.0906, 0.7963], ["Al", 0.0722, 0.6168, 0.7516], ["O", 0.9705, 0.2603, 0.9466], ["O", 0.7299, 0.5136, 0.6495], ["O", 0.2705, 0.1422, 0.4982], ["Sc", 0.7632, 0.0167, 0.7684], ["O", 0.6657, 0.1245, 0.5797], ["Sc", 0.0937, 0.5174, 0.653], ["Sc", 0.3475, 0.636, 0.5993], ["Al", 0.4277, 0.9261, 0.9214], ["O", 0.4956, 0.1598, 0.6624], ["O", 0.0897, 0.7749, 0.7573], ["Sc", 0.5626, 0.9326, 0.8421], ["O", 0.9254, 0.2181, 0.572], ["Sc", 0.8039, 0.5525, 0.7086], ["O", 0.47, 0.3886, 0.6361], ["O", 0.0696, 0.3463, 0.6593], ["Sc", 0.0893, 0.9501, 0.6852], ["Sc", 0.1809, 0.1503, 0.809], ["Al", 0.7392, 0.2824, 0.6995], ["O", 0.7126, 0.5237, 0.7727], ["Sc", 0.921, 0.2425, 0.758], ["O", 0.5779, 0.521, 0.491], ["Al", 0.9254, 0.1203, 0.5284], ["O", 0.6983, 0.9283, 0.7116], ["Al", 0.3815, 0.1384, 0.6243], ["O", 0.3469, 0.1931, 0.8152], ["O", 0.0337, 0.0841, 0.4893], ["O", 0.2607, 0.5162, 0.6303], ["O", 0.7879, 0.7741, 0.6347], ["O", 0.7768, 0.1693, 0.5045], ["O", 0.3033, 0.9545, 0.9506], ["O", 0.8622, 0.4505, 0.5662], ["Al", 0.8184, 0.8349, 0.5212], ["O", 0.8449, 0.8506, 0.7963], ["O", 0.545, 0.3881, 0.8246], ["O", 0.8695, 0.8791, 0.4679], ["O", 0.7289, 0.254, 0.6443], ["O", 0.0368, 0.5805, 0.5916], ["O", 0.4107, 0.3627, 0.481], ["O", 0.3963, 0.8854, 0.8679], ["Sc", 0.6052, 0.4634, 0.8802], ["Al", 0.4258, 0.8883, 0.6576], ["O", 0.6959, 0.6237, 0.5737], ["Sc", 0.6602, 0.0813, 0.6399], ["Sc", 0.0904, 0.2832, 0.8983], ["O", 0.3844, 0.8844, 0.4722], ["O", 0.9353, 0.6712, 0.8814], ["Al", 0.4724, 0.3054, 0.6825], ["O", 0.4698, 0.2088, 0.9588], ["Al", 0.609, 0.7087, 0.9144], ["O", 0.5324, 0.0329, 0.9036], ["O", 0.7569, 0.2882, 0.7888], ["O", 0.4134, 0.4932, 0.5626], ["O", 0.0801, 0.8702, 0.6292], ["O", 0.8477, 0.3799, 0.7178], ["O", 0.3363, 0.3366, 0.712], ["Sc", 0.5955, 0.494, 0.6108], ["O", 0.8076, 0.4582, 0.9428], ["O", 0.7793, 0.6919, 0.4961], ["O", 0.2627, 0.6008, 0.8666], ["O", 0.9281, 0.8808, 0.7097], ["O", 0.8924, 0.9102, 0.9729], ["O", 0.6587, 0.6845, 0.7133], ["O", 0.5066, 0.8076, 0.945], ["Al", 0.019, 0.4561, 0.5571], ["O", 0.631, 0.282, 0.9017], ["O", 0.848, 0.9911, 0.5414], ["O", 0.5943, 0.3345, 0.7168], ["O", 0.9572, 0.4014, 0.7955], ["Al", 0.6049, 0.8221, 0.7343], ["O", 0.0423, 0.5394, 0.508], ["O", 0.2608, 0.232, 0.6349], ["O", 0.6722, 0.8773, 0.5419], ["O", 0.06, 0.7645, 0.9531], ["O", 0.2356, 0.9312, 0.7171], ["Sc", 0.078, 0.7018, 0.5392], ["O", 0.2207, 0.2629, 0.9344], ["Sc", 0.3123, 0.3717, 0.5975], ["O", 0.8482, 0.405, 0.4764], ["O", 0.3824, 0.3955, 0.986], ["O", 0.4528, 0.5505, 0.7159], ["Al", 0.5877, 0.1513, 0.9305], ["O", 0.7912, 0.1495, 0.7236], ["O", 0.233, 0.7246, 0.5637], ["Al", 0.2166, 0.864, 0.7649], ["Al", 0.9327, 0.7941, 0.7561], ["Al", 0.3614, 0.3083, 0.9397], ["Al", 0.8563, 0.5338, 0.8923], ["O", 0.5876, 0.8651, 0.7857], ["Al", 0.4995, 0.4223, 0.5245], ["Sc", 0.1707, 0.2439, 0.6951], ["O", 0.9286, 0.7832, 0.558], ["Sc", 0.8069, 0.2741, 0.9277], ["Sc", 0.8546, 0.6084, 0.6135], ["O", 0.3977, 0.3996, 0.8959], ["O", 0.078, 0.1128, 0.6653], ["Sc", 0.8299, 0.8023, 0.8586], ["Sc", 0.9451, 0.936, 0.5951], ["O", 0.7154, 0.6124, 0.8898], ["O", 0.0759, 0.0475, 0.5682], ["O", 0.121, 0.5721, 0.8024], ["O", 0.105, 0.2134, 0.7541], ["O", 0.1376, 0.863, 0.5019], ["O", 0.0137, 0.463, 0.8838], ["Sc", 0.6845, 0.2289, 0.839], ["O", 0.6612, 0.068, 0.8189], ["O", 0.3361, 0.7807, 0.6341], ["O", 0.642, 0.6497, 0.9707], ["O", 0.2066, 0.9673, 0.8074], ["O", 0.2908, 0.7614, 0.8004], ["Sc", 0.2357, 0.8849, 0.5975], ["O", 0.2453, 0.5683, 0.9464], ["O", 0.919, 0.6387, 0.7512], ["O", 0.5629, 0.9196, 0.6311], ["O", 0.4965, 0.6041, 0.8989], ["Sc", 0.0766, 0.2149, 0.6093], ["Al", 0.9311, 0.0819, 0.8518], ["Sc", 0.6419, 0.7853, 0.5977], ["O", 0.943, 0.5936, 0.6694], ["Al", 0.2697, 0.6124, 0.8121], ["O", 0.7805, 0.4299, 0.8568], ["O", 0.2991, 0.9841, 0.5498], ["O", 0.5344, 0.0608, 0.5053], ["Al", 0.3549, 0.5512, 0.9068], ["O", 0.0994, 0.0669, 0.9738], ["O", 0.6628, 0.8274, 0.8787], ["O", 0.5226, 0.6529, 0.6302]]}, "structure_after_r2scan": {"lattice_angstrom": [[11.336, 0.0, 0.0], [0.0, 11.336, 0.0], [0.0, 0.0, 31.469]], "sites_fractional": [["Ga", 0.9689, 0.9823, 0.4472], ["Ga", 0.2831, 0.2515, 0.4566], ["Ga", 0.9741, 0.4757, 0.4562], ["Ga", 0.2354, 0.8225, 0.46], ["Ga", 0.4849, 0.9771, 0.4521], ["Ga", 0.7639, 0.2659, 0.4536], ["Ga", 0.4787, 0.4808, 0.4427], ["Ga", 0.7744, 0.7482, 0.4419], ["As", 0.1268, 0.365, 0.4146], ["As", 0.3835, 0.1226, 0.4053], ["As", 0.1152, 0.8851, 0.4018], ["As", 0.3533, 0.6314, 0.4124], ["As", 0.6229, 0.3662, 0.4044], ["As", 0.8665, 0.1297, 0.4045], ["As", 0.6239, 0.8675, 0.4068], ["As", 0.8882, 0.6121, 0.4022], ["Ga", 0.0029, 0.249, 0.3624], ["Ga", 0.2522, 0.005, 0.3597], ["Ga", 0.0016, 0.7479, 0.3584], ["Ga", 0.2464, 0.499, 0.3643], ["Ga", 0.5, 0.2463, 0.3587], ["Ga", 0.7443, 0.9987, 0.3608], ["Ga", 0.4906, 0.7421, 0.3633], ["Ga", 0.7475, 0.496, 0.3599], ["As", 0.125, 0.125, 0.3152], ["As", 0.375, 0.375, 0.3152], ["As", 0.125, 0.625, 0.3152], ["As", 0.375, 0.875, 0.3152], ["As", 0.625, 0.125, 0.3152], ["As", 0.875, 0.375, 0.3152], ["As", 0.625, 0.625, 0.3152], ["As", 0.875, 0.875, 0.3152], ["Ga", 0.0, 0.0, 0.2702], ["Ga", 0.25, 0.25, 0.2702], ["Ga", 0.0, 0.5, 0.2702], ["Ga", 0.25, 0.75, 0.2702], ["Ga", 0.5, 0.0, 0.2702], ["Ga", 0.75, 0.25, 0.2702], ["Ga", 0.5, 0.5, 0.2702], ["Ga", 0.75, 0.75, 0.2702], ["As", 0.125, 0.375, 0.2251], ["As", 0.375, 0.125, 0.2251], ["As", 0.125, 0.875, 0.2251], ["As", 0.375, 0.625, 0.2251], ["As", 0.625, 0.375, 0.2251], ["As", 0.875, 0.125, 0.2251], ["As", 0.625, 0.875, 0.2251], ["As", 0.875, 0.625, 0.2251], ["Ga", 0.0, 0.25, 0.1801], ["Ga", 0.25, 0.0, 0.1801], ["Ga", 0.0, 0.75, 0.1801], ["Ga", 0.25, 0.5, 0.1801], ["Ga", 0.5, 0.25, 0.1801], ["Ga", 0.75, 0.0, 0.1801], ["Ga", 0.5, 0.75, 0.1801], ["Ga", 0.75, 0.5, 0.1801], ["As", 0.125, 0.125, 0.1351], ["As", 0.375, 0.375, 0.1351], ["As", 0.125, 0.625, 0.1351], ["As", 0.375, 0.875, 0.1351], ["As", 0.625, 0.125, 0.1351], ["As", 0.875, 0.375, 0.1351], ["As", 0.625, 0.625, 0.1351], ["As", 0.875, 0.875, 0.1351], ["Ga", 0.0014, 0.0002, 0.0913], ["Ga", 0.242, 0.256, 0.0906], ["Ga", 0.9984, 0.4986, 0.0871], ["Ga", 0.2506, 0.7503, 0.0907], ["Ga", 0.499, 0.0002, 0.0896], ["Ga", 0.7525, 0.2518, 0.0891], ["Ga", 0.5012, 0.5027, 0.0891], ["Ga", 0.7479, 0.753, 0.0885], ["As", 0.121, 0.3717, 0.0393], ["As", 0.3596, 0.1204, 0.0481], ["As", 0.1251, 0.8745, 0.0478], ["As", 0.3812, 0.6355, 0.0439], ["As", 0.6339, 0.3836, 0.0418], ["As", 0.8854, 0.1303, 0.0463], ["As", 0.6323, 0.8887, 0.0418], ["As", 0.8704, 0.6275, 0.0408], ["Ga", 0.0357, 0.2017, 0.9943], ["Ga", 0.2321, 0.0036, 0.998], ["Ga", 0.9698, 0.7886, 0.0033], ["Ga", 0.2619, 0.5012, 0.0017], ["Ga", 0.4712, 0.273, 0.0138], ["Ga", 0.7754, 0.0081, 0.9972], ["Ga", 0.5278, 0.7429, 0.9996], ["Ga", 0.7367, 0.5251, 0.9905], ["O", 0.452, 0.7968, 0.7025], ["O", 0.3913, 0.1903, 0.5729], ["Al", 0.3798, 0.0882, 0.5313], ["O", 0.8188, 0.171, 0.8738], ["O", 0.7069, 0.1235, 0.9605], ["Al", 0.7898, 0.414, 0.8008], ["Sc", 0.7449, 0.2749, 0.5846], ["Al", 0.2476, 0.8522, 0.8452], ["O", 0.0618, 0.1144, 0.866], ["O", 0.9074, 0.9299, 0.8805], ["Sc", 0.344, 0.3372, 0.8322], ["Al", 0.2944, 0.4721, 0.7282], ["Al", 0.0485, 0.4304, 0.8303], ["Al", 0.1502, 0.0188, 0.521], ["Al", 0.6635, 0.033, 0.5338], ["O", 0.1523, 0.5329, 0.7183], ["O", 0.3286, 0.483, 0.7857], ["Sc", 0.5393, 0.4487, 0.7635], ["O", 0.8039, 0.9853, 0.6389], ["O", 0.1136, 0.348, 0.5717], ["Al", 0.4982, 0.6506, 0.6861], ["O", 0.613, 0.3791, 0.5556], ["Sc", 0.1004, 0.658, 0.906], ["O", 0.1392, 0.8179, 0.8824], ["Sc", 0.0382, 0.9237, 0.9257], ["O", 0.1592, 0.3247, 0.8395], ["Sc", 0.7262, 0.522, 0.5211], ["Al", 0.7829, 0.8699, 0.6756], ["O", 0.3121, 0.992, 0.638], ["O", 0.9015, 0.0751, 0.7965], ["Al", 0.0517, 0.6007, 0.7538], ["O", 0.9568, 0.2481, 0.9465], ["O", 0.7081, 0.4981, 0.6491], ["O", 0.257, 0.1354, 0.4977], ["Sc", 0.7529, 0.0012, 0.7683], ["O", 0.65, 0.1177, 0.5798], ["Sc", 0.0741, 0.5083, 0.6539], ["Sc", 0.3249, 0.6318, 0.5984], ["Al", 0.4185, 0.915, 0.921], ["O", 0.4765, 0.1509, 0.6625], ["O", 0.0684, 0.7593, 0.7592], ["Sc", 0.5491, 0.9165, 0.8415], ["O", 0.9068, 0.201, 0.5729], ["Sc", 0.7819, 0.537, 0.7088], ["O", 0.4493, 0.3793, 0.6369], ["O", 0.0527, 0.3371, 0.6599], ["Sc", 0.062, 0.9405, 0.6865], ["Sc", 0.165, 0.1374, 0.8095], ["Al", 0.7199, 0.2684, 0.7012], ["O", 0.6946, 0.5063, 0.7727], ["Sc", 0.9061, 0.2285, 0.7581], ["O", 0.5636, 0.5149, 0.4917], ["Al", 0.8959, 0.1212, 0.5251], ["O", 0.6764, 0.9124, 0.7139], ["Al", 0.3631, 0.1301, 0.6242], ["O", 0.3312, 0.1793, 0.8165], ["O", 0.0175, 0.0815, 0.4925], ["O", 0.2401, 0.5105, 0.6297], ["O", 0.76, 0.7579, 0.6372], ["O", 0.7562, 0.168, 0.5024], ["O", 0.2964, 0.947, 0.9506], ["O", 0.8454, 0.4381, 0.5666], ["Al", 0.8028, 0.8309, 0.5217], ["O", 0.8254, 0.8348, 0.7979], ["O", 0.5281, 0.3779, 0.8242], ["O", 0.8594, 0.8734, 0.4684], ["O", 0.7102, 0.2404, 0.646], ["O", 0.015, 0.5743, 0.5921], ["O", 0.3994, 0.3574, 0.4801], ["O", 0.3841, 0.8729, 0.868], ["Sc", 0.5951, 0.4511, 0.8793], ["Al", 0.4054, 0.8794, 0.6574], ["O", 0.6784, 0.614, 0.5739], ["Sc", 0.64, 0.0711, 0.6398], ["Sc", 0.0776, 0.2697, 0.8991], ["O", 0.3793, 0.8715, 0.4709], ["O", 0.9291, 0.6551, 0.8832], ["Al", 0.454, 0.2957, 0.6833], ["O", 0.4564, 0.1999, 0.9592], ["Al", 0.5988, 0.6963, 0.9148], ["O", 0.5216, 0.0229, 0.9033], ["O", 0.7437, 0.2708, 0.7899], ["O", 0.3964, 0.4852, 0.5628], ["O", 0.0557, 0.8614, 0.6308], ["O", 0.8292, 0.3659, 0.7182], ["O", 0.317, 0.3244, 0.7122], ["Sc", 0.5722, 0.4853, 0.6106], ["O", 0.7943, 0.4463, 0.9426], ["O", 0.7676, 0.6861, 0.4966], ["O", 0.2522, 0.5904, 0.8673], ["O", 0.9035, 0.8667, 0.7116], ["O", 0.8835, 0.9047, 0.9737], ["O", 0.6331, 0.6677, 0.7142], ["O", 0.4963, 0.7963, 0.9449], ["Al", 0.0016, 0.4497, 0.5577], ["O", 0.6174, 0.2704, 0.9012], ["O", 0.8291, 0.9888, 0.5405], ["O", 0.5755, 0.3243, 0.7178], ["O", 0.9415, 0.3872, 0.7946], ["Al", 0.5811, 0.806, 0.7356], ["O", 0.0256, 0.5339, 0.509], ["O", 0.2421, 0.2232, 0.6346], ["O", 0.6562, 0.87, 0.5423], ["O", 0.0526, 0.7612, 0.954], ["O", 0.2076, 0.9205, 0.7178], ["Sc", 0.0554, 0.6959, 0.5406], ["O", 0.2019, 0.259, 0.9398], ["Sc", 0.2936, 0.3654, 0.5982], ["O", 0.8357, 0.402, 0.4756], ["O", 0.3766, 0.3899, 0.9864], ["O", 0.4292, 0.5385, 0.7148], ["Al", 0.574, 0.1413, 0.931], ["O", 0.7756, 0.1352, 0.7242], ["O", 0.2097, 0.7217, 0.5635], ["Al", 0.1945, 0.851, 0.7654], ["Al", 0.9116, 0.7771, 0.7575], ["Al", 0.3458, 0.2989, 0.9416], ["Al", 0.8461, 0.5193, 0.8924], ["O", 0.5568, 0.8374, 0.7875], ["Al", 0.4842, 0.4152, 0.5247], ["Sc", 0.1526, 0.2317, 0.695], ["O", 0.9107, 0.7841, 0.5597], ["Sc", 0.7938, 0.262, 0.9275], ["Sc", 0.8326, 0.5971, 0.6148], ["O", 0.3784, 0.3856, 0.8963], ["O", 0.0563, 0.1034, 0.6652], ["Sc", 0.8162, 0.7832, 0.8606], ["Sc", 0.9292, 0.9382, 0.5956], ["O", 0.7076, 0.6039, 0.8889], ["O", 0.0766, 0.0342, 0.5727], ["O", 0.1044, 0.5568, 0.8042], ["O", 0.0898, 0.2008, 0.7544], ["O", 0.1217, 0.8639, 0.501], ["O", 0.9944, 0.4394, 0.8834], ["Sc", 0.6684, 0.2103, 0.8391], ["O", 0.6471, 0.0501, 0.8167], ["O", 0.3135, 0.7748, 0.6334], ["O", 0.6378, 0.6443, 0.971], ["O", 0.1913, 0.955, 0.8077], ["O", 0.272, 0.7485, 0.8002], ["Sc", 0.2123, 0.8848, 0.5978], ["O", 0.2358, 0.5609, 0.9473], ["O", 0.8988, 0.6221, 0.7523], ["O", 0.5425, 0.9108, 0.6309], ["O", 0.4878, 0.5873, 0.9011], ["Sc", 0.0607, 0.2042, 0.6094], ["Al", 0.9172, 0.0656, 0.8523], ["Sc", 0.6217, 0.7752, 0.5978], ["O", 0.9206, 0.5799, 0.67], ["Al", 0.2528, 0.5997, 0.8128], ["O", 0.7659, 0.4176, 0.8565], ["O", 0.2884, 0.9743, 0.549], ["O", 0.5202, 0.0541, 0.5055], ["Al", 0.3435, 0.5386, 0.9075], ["O", 0.0918, 0.0575, 0.9731], ["O", 0.6498, 0.8152, 0.8794], ["O", 0.5008, 0.6447, 0.6297]]}, "definitions": "The barrier for holes is the channel's valence edge less the insulator's, and that for electrons is the insulator's conduction edge less the channel's. By our own rule, the glass's valence edge passes over one filled level for every 20 anions, which in oxides usually puts it 0.2 to 0.7 eV under the highest, and with nitrogen can put it further. Its conduction edge passes over up to as many empty levels that are spread over fewer than ten atoms.", "run_times": ["r²SCAN and HSE06 on the channel's crystal in our DFT code (8 atoms): 46 s on 16 vCPUs (Intel Xeon).", "melt, quench and vibrations of the glass with PET-MAD, 6 runs (115 atoms): 2,733 to 3,621 s each on 4 vCPUs (AMD EPYC).", "r²SCAN relaxation of the glass in our DFT code, 6 runs (115 atoms): 91 to 997 s each on 16 vCPUs (AMD EPYC, Intel Xeon).", "levels of the glass in our DFT code, once with HSE06 and twice with dielectric-dependent PBE0, 6 runs (115 atoms): 231 to 349 s each on 16 vCPUs (AMD EPYC, Intel Xeon).", "melt and quench of the insulator on the channel with PET-MAD, 10 runs (245 atoms): 588 to 1,411 s each on 16 vCPUs (AMD EPYC, Intel Xeon).", "r²SCAN relaxation of the stack in our DFT code, 10 runs (245 atoms): 208 to 776 s each on 16 vCPUs (AMD EPYC, Intel Xeon)."]}